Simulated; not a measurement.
{"material": "amorphous SiO₂/largely crystalline HfO₂ with an oxide layer of 50% Ga and 50% Sn", "family": "dipole layers between amorphous silica and largely crystalline hafnia", "design": {"dopant": "Sn", "codopant": "Ga", "share": 50}, "added_cations_1e14_per_cm2": {"Ga": 3.63, "Sn": 3.63}, "method": "Learned potentials made this structure. NEP89 quenched the two films, and PET-MAD relaxed them, and then, with every mass set to 25 u, melted the middle of the stack at 5000 K, held it at 3200 K for 4.5 ps, cooled it to 1400 K in 9 ps and then to 100 K, and relaxed it. r²SCAN at 500 eV (PAW, Γ point, dipole correction) then relaxed it for up to 12 steps, towards 0.12 eV/Å. Atoms tagged 0 stayed where the potentials put them, and those tagged 2 moved as one body. The undoped stacks' and crystalline oxides' values were calculated beforehand in the DFT code, with the same PAW files. A threshold shift is the vacuum step of a blank, which is the same stack with a layer of HfO₂, less this stack's.", "check_against_measurements": "This method missed its check: for six elements, differences between mean shifts were 0.32 V off, where 0.25 was allowed and predicting no change gives 0.44. That supports a large change's direction, and not its size. The other quantities are unchecked. No measured shift was compared for Ga. No measured shift was compared for Sn.", "limits": "There is no silicon channel, gate metal or fixed charge, and the layer was put at the interface by hand. The potentials have no explicit long-range electrostatics. PET-MAD's energies favour large dipoles more than r²SCAN's do, so it probably exaggerates differences between layers. The slab's free faces can set its gap. The melt's height is fixed by an assumed volume for each oxide, which the added thickness mostly repeats.", "note": "This is one small glass. Its step scatters from glass to glass by 0.6 to 1.2 V, depending on the layer, so only the mean of many is a prediction. A state's shares are as the DFT code divides it among the atoms, and another division would give other shares.", "zero_of_the_shifts": "The blank only adds HfO₂ to HfO₂, which should shift nothing, yet its vacuum step lies 0.26 ± 0.05 V from that of the stack with no layer, for an unknown cause. So the zero of these shifts is unsure by about that much, and those from the blank were mostly more negative than the measured ones.", "threshold_shift_of_all_cells_V": {"mean": 0.035, "standard_error": 0.071, "cells": 122, "mean_from_the_stack_with_no_layer": 0.296}, "r2SCAN": {"vacuum_step_hafnia_less_silica_eV": -1.27, "slab_gap_eV": 2.801, "highest_filled_state_shares": {"O": 0.96, "Si": 0.0, "Hf": 0.04, "Ga": 0.0, "Sn": 0.0}, "lowest_empty_state_shares": {"O": 0.56, "Si": 0.01, "Hf": 0.07, "Ga": 0.05, "Sn": 0.3}, "threshold_shift_V": -0.145, "largest_force_left_eV_per_angstrom": 0.113, "dopants": {"Ga": {"effective_coordination_number": 4.65, "oxygen_bond_angstrom": 1.922, "share_of_its_oxygens_on_Si": 0.3, "share_of_its_oxygens_on_Hf": 0.8}, "Sn": {"effective_coordination_number": 4.78, "oxygen_bond_angstrom": 2.018, "share_of_its_oxygens_on_Si": 0.42, "share_of_its_oxygens_on_Hf": 0.58}}, "Si_O_Si_bridges": 40, "oxygens_on_one_Si": 16, "O_O_bonds": 0}, "structure_from_the_learned_potentials": {"cell_angstrom": [10.5, 10.5, 29.0], "elements": "O O O O O Si Si O Si Si Si O Si Si O O O Si O Si Si O O Si Si Si O O O O O Si O O O O O O O O Si O O O Si O O O O O O O O Si O O O Si Si O Si Si Si O Si O Si O O O O O Hf O O O Hf O Hf O O O O O O O Hf O O O Hf Hf O O O O Hf O O O O O O Hf Hf O Hf O Hf O O Hf O O Hf Hf O O Hf O Hf O Hf O Hf O Hf O O Hf O Hf O O Hf O O O O O O O Hf Hf O Ga O Ga O Sn O O O O O O O Ga O O Sn Ga O Sn Sn O", "tags": "1010110000001111001011010011000100110011101000010101110010110100101101102112222212121122122122212121111111122221112221122112111222121212212112111111111111111111111111", "positions_angstrom": [[9.457, 7.376, 10.225], [6.463, 9.793, 5.27], [8.648, 3.294, 13.544], [7.145, 3.904, 5.651], [7.04, 7.395, 14.171], [9.293, 0.804, 9.003], [5.062, 9.721, 6.108], [4.737, 3.018, 6.194], [2.286, 0.317, 6.188], [1.471, 7.931, 7.457], [6.609, 5.971, 8.543], [3.157, 4.156, 7.924], [3.572, 6.13, 11.178], [8.586, 6.092, 10.709], [1.2, 8.154, 9.1], [2.921, 6.39, 12.647], [5.326, 6.929, 8.169], [5.747, 4.28, 6.386], [8.675, 8.953, 13.167], [3.699, 2.698, 7.384], [0.022, 8.596, 10.15], [4.444, 2.314, 11.347], [3.79, 0.089, 5.552], [5.311, 3.577, 11.885], [8.681, 3.822, 6.219], [6.807, 9.943, 8.537], [9.811, 9.917, 9.589], [7.061, 6.079, 10.091], [4.597, 8.189, 5.998], [6.177, 4.528, 7.937], [0.676, 4.201, 8.563], [3.797, 1.629, 10.028], [8.748, 3.639, 7.839], [8.982, 10.395, 5.331], [5.285, 3.563, 13.524], [8.528, 6.066, 12.302], [1.889, 9.407, 6.899], [8.011, 6.479, 7.823], [9.723, 2.188, 9.743], [7.649, 0.744, 9.039], [2.17, 4.069, 9.225], [4.516, 2.015, 8.603], [4.795, 5.027, 11.352], [9.978, 0.842, 7.547], [9.97, 1.032, 5.931], [5.452, 10.163, 7.647], [8.366, 7.775, 5.508], [2.388, 2.55, 9.888], [2.732, 6.909, 7.204], [0.372, 9.072, 11.715], [0.962, 0.732, 5.324], [2.658, 9.569, 15.841], [3.888, 10.473, 10.253], [9.935, 9.981, 12.749], [9.45, 2.54, 5.572], [2.49, 1.681, 7.061], [9.051, 5.275, 15.172], [7.912, 9.303, 5.849], [4.789, 9.088, 10.66], [6.193, 9.117, 9.783], [9.066, 6.73, 6.563], [9.807, 4.031, 14.315], [4.341, 6.862, 6.859], [4.889, 5.607, 5.954], [3.238, 0.53, 16.184], [9.337, 5.275, 5.881], [9.734, 3.687, 9.104], [4.006, 7.609, 10.563], [0.046, 7.358, 6.893], [2.505, 5.322, 10.215], [9.278, 4.71, 10.243], [7.828, 9.237, 7.483], [9.602, 9.392, 22.19], [9.687, 5.979, 20.051], [0.077, 2.998, 15.282], [0.215, 0.642, 21.91], [6.933, 7.641, 23.281], [5.782, 2.392, 23.72], [4.343, 2.39, 22.201], [2.974, 9.383, 23.663], [9.869, 9.232, 19.81], [0.53, 5.892, 23.726], [5.507, 9.293, 14.869], [5.783, 5.895, 23.72], [2.001, 8.022, 18.306], [10.265, 1.995, 17.515], [6.934, 4.142, 23.286], [2.973, 5.886, 23.674], [4.394, 9.387, 20.05], [0.215, 4.14, 21.914], [9.599, 2.392, 22.193], [5.29, 7.688, 19.552], [2.937, 0.64, 21.715], [5.462, 4.14, 21.904], [2.974, 2.382, 23.679], [10.272, 9.82, 16.872], [9.601, 5.892, 22.189], [4.113, 2.457, 20.02], [0.53, 2.389, 23.73], [8.378, 1.214, 15.716], [1.661, 3.147, 18.856], [6.305, 2.571, 16.464], [4.062, 0.502, 17.598], [6.342, 0.562, 15.559], [1.536, 3.363, 16.777], [1.89, 1.445, 16.216], [6.161, 7.698, 15.976], [5.464, 7.638, 21.895], [4.345, 5.888, 22.2], [2.94, 7.628, 21.714], [8.221, 2.396, 23.658], [8.481, 8.901, 18.042], [0.336, 4.88, 17.358], [4.492, 5.865, 20.008], [1.682, 7.637, 23.299], [1.68, 4.137, 23.306], [8.19, 4.142, 21.701], [4.818, 7.424, 17.599], [10.258, 0.737, 19.234], [8.19, 0.646, 21.701], [6.931, 0.642, 23.284], [10.062, 7.389, 17.821], [3.487, 0.607, 19.493], [8.221, 9.392, 23.651], [3.205, 4.275, 19.615], [1.62, 5.572, 19.739], [0.647, 7.412, 19.615], [2.938, 4.13, 21.722], [0.531, 9.39, 23.727], [4.347, 9.388, 22.192], [9.779, 2.466, 20.095], [1.682, 0.638, 23.302], [8.301, 0.573, 18.486], [0.218, 7.642, 21.905], [10.413, 4.25, 19.351], [5.782, 9.392, 23.713], [8.222, 5.896, 23.653], [1.651, 0.295, 19.148], [8.192, 7.64, 21.698], [7.884, 7.117, 16.802], [3.509, 4.358, 17.54], [5.46, 0.642, 21.899], [4.784, 3.623, 15.377], [1.221, 8.377, 16.527], [4.346, 1.378, 15.274], [10.314, 0.891, 15.722], [6.834, 0.608, 13.582], [9.137, 5.742, 17.052], [0.378, 4.827, 13.386], [8.195, 2.339, 17.39], [5.306, 9.174, 12.156], [8.51, 4.207, 18.092], [0.335, 7.35, 14.7], [6.827, 3.182, 11.416], [9.213, 0.671, 11.894], [2.472, 6.752, 15.856], [7.113, 8.143, 19.241], [6.648, 9.112, 13.3], [5.236, 5.593, 15.73], [6.988, 9.503, 16.765], [1.87, 5.838, 14.18], [3.812, 6.056, 16.87], [0.133, 0.06, 14.074], [7.858, 1.92, 12.476], [8.996, 7.015, 13.921], [2.743, 4.131, 15.125]]}, "structure_after_r2SCAN": {"cell_angstrom": [10.5, 10.5, 29.0], "elements": "O O O O O Si Si O Si Si Si O Si Si O O O Si O Si Si O O Si Si Si O O O O O Si O O O O O O O O Si O O O Si O O O O O O O O Si O O O Si Si O Si Si Si O Si O Si O O O O O Hf O O O Hf O Hf O O O O O O O Hf O O O Hf Hf O O O O Hf O O O O O O Hf Hf O Hf O Hf O O Hf O O Hf Hf O O Hf O Hf O Hf O Hf O Hf O O Hf O Hf O O Hf O O O O O O O Hf Hf O Ga O Ga O Sn O O O O O O O Ga O O Sn Ga O Sn Sn O", "tags": "1010110000001111001011010011000100110011101000010101110010110100101101102112222212121122122122212121111111122221112221122112111222121212212112111111111111111111111111", "positions_angstrom": [[9.431, 7.372, 10.145], [6.463, 9.793, 5.27], [8.815, 3.254, 13.196], [7.145, 3.904, 5.651], [6.804, 7.439, 13.924], [9.307, 0.797, 9.006], [5.062, 9.721, 6.108], [4.737, 3.018, 6.194], [2.286, 0.317, 6.188], [1.471, 7.931, 7.457], [6.609, 5.971, 8.543], [3.157, 4.156, 7.924], [3.58, 6.166, 11.089], [8.589, 6.102, 10.706], [1.219, 8.134, 9.094], [2.99, 6.468, 12.566], [5.326, 6.929, 8.169], [5.747, 4.28, 6.386], [8.632, 8.994, 13.217], [3.699, 2.698, 7.384], [0.014, 8.566, 10.113], [4.441, 2.312, 11.329], [3.79, 0.089, 5.552], [5.331, 3.604, 11.763], [8.681, 3.822, 6.219], [6.807, 9.943, 8.537], [9.851, 9.9, 9.531], [7.061, 6.084, 10.091], [4.597, 8.189, 5.998], [6.177, 4.528, 7.937], [0.676, 4.201, 8.563], [3.769, 1.643, 10.014], [8.748, 3.639, 7.839], [8.982, 10.395, 5.331], [5.405, 3.651, 13.395], [8.601, 6.125, 12.296], [1.889, 9.407, 6.899], [8.011, 6.479, 7.823], [9.711, 2.193, 9.752], [7.661, 0.734, 9.057], [2.165, 4.087, 9.214], [4.516, 2.015, 8.603], [4.779, 5.031, 11.211], [9.978, 0.842, 7.547], [9.97, 1.032, 5.931], [5.452, 10.163, 7.647], [8.366, 7.775, 5.508], [2.38, 2.577, 9.887], [2.732, 6.909, 7.204], [0.331, 9.01, 11.682], [0.962, 0.732, 5.324], [2.698, 9.666, 15.59], [3.809, 10.49, 10.178], [9.902, 9.948, 12.684], [9.45, 2.54, 5.572], [2.49, 1.681, 7.061], [9.082, 5.176, 14.953], [7.912, 9.303, 5.849], [4.724, 9.131, 10.601], [6.177, 9.152, 9.796], [9.066, 6.73, 6.563], [9.893, 4.021, 14.045], [4.341, 6.862, 6.859], [4.889, 5.607, 5.954], [3.314, 0.606, 15.96], [9.337, 5.275, 5.881], [9.732, 3.695, 9.105], [4.0, 7.639, 10.47], [0.046, 7.358, 6.893], [2.473, 5.366, 10.17], [9.27, 4.711, 10.243], [7.828, 9.237, 7.483], [9.678, 9.498, 21.946], [9.767, 6.078, 19.827], [0.165, 2.999, 15.042], [0.291, 0.748, 21.667], [7.01, 7.748, 23.037], [5.858, 2.498, 23.476], [4.419, 2.496, 21.957], [3.05, 9.49, 23.419], [9.943, 9.352, 19.582], [0.606, 5.999, 23.482], [5.469, 9.418, 14.801], [5.859, 6.002, 23.476], [2.022, 8.159, 18.066], [10.321, 2.119, 17.324], [7.01, 4.249, 23.042], [3.049, 5.993, 23.43], [4.541, 9.474, 19.804], [0.292, 4.247, 21.67], [9.675, 2.499, 21.949], [5.419, 7.75, 19.328], [3.013, 0.747, 21.471], [5.538, 4.246, 21.66], [3.05, 2.489, 23.435], [10.332, 9.938, 16.68], [9.677, 5.999, 21.945], [4.194, 2.549, 19.777], [0.606, 2.496, 23.486], [8.418, 1.366, 15.526], [1.729, 3.265, 18.643], [6.352, 2.666, 16.359], [4.176, 0.533, 17.356], [6.393, 0.694, 15.403], [1.616, 3.437, 16.556], [1.976, 1.518, 16.069], [6.203, 7.855, 15.827], [5.54, 7.745, 21.651], [4.421, 5.994, 21.956], [3.016, 7.734, 21.471], [8.297, 2.502, 23.414], [8.634, 9.063, 17.77], [0.438, 4.974, 17.1], [4.573, 5.961, 19.768], [1.758, 7.744, 23.056], [1.757, 4.243, 23.062], [8.266, 4.248, 21.457], [4.829, 7.538, 17.399], [10.367, 0.857, 19.032], [8.266, 0.752, 21.457], [7.007, 0.749, 23.04], [10.098, 7.46, 17.629], [3.609, 0.69, 19.255], [8.297, 9.499, 23.407], [3.282, 4.366, 19.381], [1.704, 5.689, 19.49], [0.719, 7.511, 19.396], [3.014, 4.236, 21.478], [0.607, 9.496, 23.483], [4.423, 9.495, 21.948], [9.849, 2.586, 19.867], [1.759, 0.744, 23.058], [8.386, 0.68, 18.29], [0.294, 7.749, 21.662], [10.483, 4.362, 19.115], [5.858, 9.498, 23.47], [8.298, 6.002, 23.409], [1.761, 0.432, 18.933], [8.268, 7.746, 21.454], [8.187, 7.294, 16.121], [3.61, 4.426, 17.322], [5.536, 0.748, 21.655], [4.851, 3.739, 15.234], [1.275, 8.471, 16.274], [4.402, 1.512, 15.085], [10.353, 1.021, 15.511], [6.823, 0.675, 13.421], [9.274, 5.834, 16.777], [0.502, 4.81, 13.171], [8.259, 2.464, 17.208], [5.158, 9.302, 12.113], [8.596, 4.349, 17.859], [0.299, 7.335, 14.592], [6.817, 3.188, 11.213], [9.152, 0.571, 11.764], [2.542, 6.856, 15.654], [7.224, 8.015, 18.739], [6.55, 9.184, 13.183], [5.341, 5.685, 15.594], [7.112, 9.625, 16.538], [1.851, 5.924, 14.025], [3.87, 6.145, 16.658], [0.17, 0.085, 13.938], [7.86, 1.914, 12.24], [8.82, 7.067, 13.986], [2.809, 4.234, 14.942]]}, "run_times": ["melt and quench of 2 cells with the learned potential PET-MAD, 64 runs (166 atoms): 2,485 to 5,979 s each on 4 vCPUs (AMD EPYC, Intel Xeon).", "r²SCAN relaxation, 128 runs (166 atoms): 150 to 1,558 s each on 16 vCPUs (AMD EPYC, Intel Xeon).", "HSE06 single point, 4 runs (166 atoms): 434 to 637 s each on 16 vCPUs (AMD EPYC)."]}